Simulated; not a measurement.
{"formula": "RbYZnCl6", "space_group": "P-31c", "property": "effective masses", "method": {"name": "r²SCAN+rVV10 without spin–orbit coupling or phonons, as the bare bands' conductivity masses, averaged over each edge's carriers at 300 K", "program": "The DFT code and BoltzTraP2 26.3.1", "known_error": "We have no test on bands as narrow as its holes', whose masses depend strongly on the functional, and whose real carriers often hop as small polarons, while in our tests the electrons' masses of 12 semiconductors were 8% off HSE06's."}, "notes": ["A carrier's mass is the harmonic mean over directions.", "The distance to the next band is the least at one k-point, among the states within 0.1 eV of the edge.", "Spin–orbit coupling splits a degenerate valence top, and can make the holes' density-of-states mass lighter.", "Values are capped at 50 mₑ. A heavier mass is only rough, and the interpolation's noise can make it far too light.", "The remaining notes are on the crystal's structure and ground state.", "The gap of a halide in r²SCAN+rVV10 is typically 25 to 35% too narrow, by our tests."], "values": {"electron_mass_mₑ": 1.6, "electron_masses_by_direction_mₑ": {"in the ab plane": 1.1, "along c": "over 50"}, "electron_density_of_states_mass_mₑ": 2.4, "effective_density_of_conduction_states_at_300_K_per_cm3": 9.4e+19, "conduction_bottom_at": "Γ", "distance_to_the_next_conduction_band_eV": 0.0, "hole_mass_mₑ": 9.4, "hole_masses_by_direction_mₑ": {"in the ab plane": 6.7, "along c": "over 50"}, "hole_density_of_states_mass_mₑ": 13, "effective_density_of_valence_states_at_300_K_per_cm3": 1.1e+21, "valence_top_at": "Γ", "distance_to_the_next_valence_band_eV": 0.0}, "structure": {"cell": {"a": 6.628, "c": 14.233}, "sites": [["Rb", "2b", 0, 0, 0], ["Y", "2c", "1/3", "2/3", 0.25], ["Zn", "2d", "2/3", "1/3", 0.25], ["Cl", "12i", 0.0194, 0.3801, 0.6477]], "relaxed_in": "r²SCAN+rVV10", "starting_structure": "a calculated one from the Alexandria database"}, "ground_state": {"method": "r²SCAN+rVV10", "program": "dft", "energy_above_hull_meV_per_atom": 45, "magnetic_order": "none"}, "notes_on_the_results": {"notes": ["Electrons, whose edge lies at Γ: 1.07 mₑ in the ab plane and 52 along c, with a harmonic mean of 1.59. Their density-of-states mass, with all bands and valleys, is 2.41 mₑ. At the edge's own wavevector, the next band lies 0.01 eV higher. Among the states within 0.1 eV of the edge, that vertical distance falls to zero.", "Holes, whose edge lies at Γ: 6.66 mₑ in the ab plane and 50 along c, with a harmonic mean of 9.37. Their density-of-states mass, with all bands and valleys, is 12.6 mₑ. Two bands meet at the edge, to within 5 meV."]}, "run_times": {"this_property": ["r²SCAN+rVV10 single point with band energies, 5 runs (18 atoms, 32 k-points): from 10 s (bands at 20 k-points) to 41 s (bands at 320 k-points) on 16 vCPUs (Intel Xeon), summing to 2.4 min.", "BoltzTraP2, band interpolation and Boltzmann transport (18 atoms, 16 bands, 156 irreducible k-points): 6 s on 4 vCPUs (AMD EPYC).", "Together these used 38 vCPU-minutes."]}}